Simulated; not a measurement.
{"formula": "V5P3N", "space_group": "P6_3/mcm", "property": "magnetic ground state among collinear orders", "method": {"name": "r²SCAN", "program": "dft", "known_error": "On metals of V to Ni other than oxides and halides in our tests, it told rightly whether a magnet has a net moment or is an antiferromagnet in 82 of 96, made strong magnets' net moments 14% too large on average, and gave moments to 13 of 22 that have no magnetic order. Its competing phases and elements may have used one too. Put on one zero, their energies agreed within 0.13 meV per atom in nine of ten, but about one magnetic run in fifty ended in another state."}, "notes": ["The moments are spins alone, and a site's is that within a sphere whose radius is about 0.4 of its atom's shortest bond.", "A label such as V1 counts that element's sites, in the structure's order."], "caution": "Some of these results are doubtful; see the notes after them.", "structure": {"cell": {"a": 6.836, "c": 5.068}, "sites": [["V", "4d", "1/3", "2/3", 0], ["V", "6g", 0.2306, 0, 0.25], ["P", "6g", 0.5951, 0, 0.25], ["N", "2b", 0, 0, 0]], "relaxed_in": "r²SCAN", "starting_structure": "a calculated one from the Materials Project"}, "values": {"magnetic_order": "antiferromagnetic", "kind_of_order_is_decided_in_this_method": true, "net_moment_μB_per_formula_unit": 0.0, "site_moments_μB": {"V1": [0.16, -0.16], "V2": [0.48, -0.48]}, "list_of_orders": [{"order": "the ground state's order (spins opposed in all of the V1–V1 pairs at 2.53 Å, none of the V2–V2 pairs at 2.73 Å, half of the V1–V2 pairs at 2.98 Å, all of the V2–V2 pairs at 2.98 Å and all at 4.05 Å)", "energy_meV_per_magnetic_atom": -5.0}, {"order": "spins opposed in none of the V2–V2 pairs at 2.73 Å, all at 2.98 Å and all at 4.05 Å (0.5 μB on only 3/5 of the V)", "energy_meV_per_magnetic_atom": -4.8}, {"order": "parallel spins", "energy_meV_per_magnetic_atom": 0}]}, "ground_state": {"method": "r²SCAN", "program": "dft", "energy_above_hull_meV_per_atom": 95}, "notes_on_the_results": {"notes": ["By their coarse meshes of k-points, the list's energies can be several meV off.", "Spins are parallel out to 2.73 Å, and opposed in all of the V2–V2 pairs at 2.98 Å and in all at 4.05 Å. That leaves out the V atoms with smaller moments. The spins form alternating (001) layers, 2.5 Å apart. The pairs that N bridges at over 140° are V–N–V at 4.05 Å (180°), all opposed. DFT often gives a metal weak moments that the real one lacks, so this one's may not be real.", "This is the lowest state found from 51 collinear starts. The list's distances and energies, per magnetic atom, are from rougher runs with fewer k-points, on the structure relaxed from parallel spins. With the full k-points, and relaxed only where that promised a gain, this state lies 4.2 meV per magnetic atom below parallel spins. Relaxing this order promised next to no gain, so its structure is the one to which the parallel start relaxed. The list leaves out further states, from +1.4 up. The atoms that count as magnetic here are 3/5 of the V."]}}